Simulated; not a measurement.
{"formula": "BaMoO4", "space_group": "I4_1/a", "property": "the elastic constants, and the bulk, shear and Young's moduli", "method": {"name": "small strains, starting from the crystal as relaxed in revPBE", "program": "our DFT code", "run_in": "revPBE", "as_run": ["Our DFT code strained the relaxed crystal, in revPBE."], "in_general": "The cell is strained slightly along each independent direction, its atoms are relaxed, and the elastic constants are read from the stresses, in the ground state's own method and magnetic order. The moduli are Hill's means for a dense polycrystal at 0 K. They say how a perfect crystal gives at first, and nothing of when it yields or breaks. Our DFT code, VASP or ABINIT gives the forces and stresses, and our own scripts fit the constants to them. Outside our DFT code they also relax the atoms, and they correct VASP's stress for its cutoff."}, "notes": ["Our DFT code strained the relaxed crystal, in revPBE."], "values": {"bulk_modulus_in_GPa": 48, "shear_modulus_in_GPa": 20, "Young's_modulus_in_GPa": 53}, "structure": {"origin_choice": 2, "cell": {"a": 5.721, "c": 13.161}, "sites": [["Ba", "4a", 0, 0.25, 0.125], ["Mo", "4b", 0, 0.25, 0.625], ["O", "16f", 0.1134, 0.0163, 0.7004]], "relaxed_in": "revPBE", "starting_structure": "a measured one from the Crystallography Open Database"}, "notes_on_the_results": {"notes": ["Elastic constants in GPa (atoms relaxed under strains of about 1%, x along a and y in the plane of a and b): C₁₁ = 77.5, C₁₂ = 37.7, C₁₃ = 33.4, C₃₃ = 66.8, C₄₄ = 21.2, C₆₆ = 21.7, C₁₆ = −7.4.", "A polycrystal, by Hill's mean: bulk modulus 47.7 GPa, shear modulus 20.0 GPa, Young's modulus 52.7 GPa, Poisson's ratio 0.32."]}, "run_times": {"this_calculation": ["Our DFT code, revPBE relaxation in a fixed cell for the elastic constants, 3 runs (12 atoms, 75 k-points): from 3 s (1 step) to 28 s (6 steps) on 4 vCPUs (AMD EPYC), summing to 53 s.", "Our DFT code, revPBE relaxation in a fixed cell for the elastic constants, 2 runs (12 atoms, 75 k-points, 6 steps): 9 to 12 s each on 16 vCPUs (AMD EPYC).", "Together these used 9.1 vCPU-minutes."]}}